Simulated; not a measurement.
{"formula": "ZnSiP2", "space_group": "I-42d", "property": "the electronic and static permittivities, Born charges and optical vibrations at Γ", "method": {"name": "the dielectric response, starting from the crystal as relaxed in LDA", "program": "our DFT code", "run_in": "LDA", "as_run": ["Our DFT code calculated the response to a field and the vibrations at Γ by perturbation theory in LDA, for the relaxed crystal. The k-mesh may be coarse for the vibrations. It wasn't refined further, since a small error in their forces would change the static permittivity by under 4%."], "by_quantity": ["birefringence: LDA, of the electrons alone, at long wavelengths; in size", "refractive index: LDA, of the electrons alone, at long wavelengths"], "in_general": "Perturbation theory gives the electronic permittivity and, except in most magnets, the Born charges. Where it can't take the ground state's functional, another stands in. Harmonic vibrations give the ions' part. Against measurements, r²SCAN's electronic permittivity was typically 5% off (HSE06's 2%), at worst 31% high or 66% low, and the top frequency 3%. Across 120 crystals, r²SCAN's static permittivity was typically 4% off below 20, and 21% above. Our DFT code gives the electrons' response and force constants. A repeat uses VASP. Our own scripts take slopes where runs give only forces or Berry phases, impose symmetry and sum rules, find the modes, and apply Gonze and Lee's formulas.", "caveats": ["In our tests r²SCAN's ε∞ was 7% above measurement in GaAs, but 29% in Cu₂O, whose band edge has d states."]}, "notes": ["Our DFT code calculated the response to a field and the vibrations at Γ by perturbation theory in LDA, for the relaxed crystal. The k-mesh may be coarse for the vibrations. It wasn't refined further, since a small error in their forces would change the static permittivity by under 4%."], "caution": "Some of these results are doubtful; see the notes after them.", "structure": {"cell": {"a": 5.306, "c": 10.379}, "sites": [["Zn", "4a", 0, 0, 0], ["Si", "4b", 0, 0, 0.5], ["P", "8d", 0.2628, 0.25, 0.125]], "relaxed_in": "LDA", "starting_structure": "a calculated one from the Open Quantum Materials Database"}, "values": {"electronic_permittivity": 10.89, "static_permittivity": 12.4, "refractive_index": 3.301, "birefringence": 0.021, "lowest_optical_vibration_at_Γ_in_cm⁻¹": 104, "highest_vibration_at_Γ_without_the_longitudinal_shift_in_cm⁻¹": 489, "highest_vibration_at_Γ_with_the_longitudinal_shift_in_cm⁻¹": 509}, "notes_on_the_results": {"notes": ["Electronic permittivity ε∞, with the ions held: 10.85 in the plane of a and b and 10.99 along c, with a mean of 10.89. Well below the gap and above the vibrations, the mean gives a refractive index of 3.301, and the birefringence is 0.021, with the higher index for a field along c. In LDA, whose gaps are usually too narrow, the least direct gap is only 1.11 eV, so the index and the figures that follow from it may be too large. In our tests r²SCAN's ε∞ was 7% above measurement in GaAs, but 29% in Cu₂O, whose band edge has d states.", "Born charges in e, as means over directions: Zn +1.47, Si +2.16, P −1.81 (principal values −2.04, −1.75 and −1.65).", "Static permittivity, with the ions free and the cell held: 12.3 in the plane of a and b and 12.6 along c, with a mean of 12.4. Of the 1.52 that the ions add to the mean, 0.57 comes from the vibration at 488 cm⁻¹ (kinetic energy 56% Si and 44% P), 0.28 from that at 489 cm⁻¹ (53% P and 47% Si) and 0.25 from that at 353 cm⁻¹ (80% P and 17% Zn). The lowest vibration that adds 0.1 or more is at 261 cm⁻¹ (36% Zn, 34% P and 30% Si), and adds 0.10. The polar vibrations' mean frequency, weighted by what each adds and taken over inverse squares, is 366 cm⁻¹.", "Optical vibrations at Γ, without the longitudinal shift, in cm⁻¹: 104* (×2), 134, 148*, 183* (×2), 261* (×2), 328, 330, 337* (×2), 338, 353*, 382, 460* (×2), 467, 488* (×2), 489*. Those marked * are infrared-active. The lowest one's kinetic energy is 71% Zn and 24% P, and the highest one's 53% P and 47% Si. With the field that a long polar wave brings, the highest frequency in any direction is 509 cm⁻¹, and that vibration's kinetic energy is 56% Si and 44% P."], "on_the_method": {"caveats": ["In LDA, whose gaps are usually too narrow, the least direct gap is only 1.11 eV, so the index and the figures that follow from it may be too large."]}}, "run_times": {"this_calculation": ["Our DFT code, LDA DFPT Γ-point phonons, permittivity and Born charges with their ground state (8 atoms, 147 k-points, 960-point k-mesh for the field's response in a reduced basis): 59 s on 16 vCPUs (AMD EPYC)."]}}